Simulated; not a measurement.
{"formula": "Li2FeRh3O8", "space_group": "R-3m", "property": "electric field gradients and quadrupole couplings", "method": {"name": "r²SCAN+U (U = 2.5 eV on Fe)", "program": "dft", "known_error": "In our tests on 74 crystals, none a known magnet or with a U, 83 quadrupole couplings lay typically 10% from the measured ones, but small ones can be far off, and in four salts with nearly degenerate d orbitals Fe's Mössbauer splittings were mostly 1.6 to 3 times too large."}, "notes": ["The gradients are for atoms at rest. Vzz is the tensor's principal value of largest size. A coupling is the size of eQVzz/h, for the isotope's tabulated quadrupole moment Q (Stone, IAEA, INDC(NDS)-0833, 2021). A site's number counts its element's sites in the structure's order.", "The gradients are those of the magnetic state, whose order, uneven filling of the orbitals or slight distortion can give a site a gradient or an asymmetry that the structure's symmetry forbids. Where it makes a site's atoms differ, the largest is given. An NQR line leaves out the hyperfine field of that order, which would split it.", "The remaining notes are on the crystal's structure and ground state.", "r²SCAN+U can choose the wrong magnetic order, or give one to a crystal that really has none."], "caution": "Some of these results are doubtful; see the notes after them.", "structure": {"cell": {"a": 6.062, "c": 14.3}, "sites": [["Li", "6c", 0, 0, 0.3812], ["Fe", "3a", 0, 0, 0], ["Rh", "9d", 0.5, 0, 0.5], ["O", "6c", 0, 0, 0.2363], ["O", "18h", 0.1516, 0.8484, 0.089]], "relaxed_in": "r²SCAN+U (U = 2.5 eV on Fe)", "starting_structure": "a guess, made by putting other elements into another crystal's structure, and relaxing or resizing it with learned potentials"}, "values": {"sites": {"Li": {"Vzz_1e21_V_per_m2": 0.05, "asymmetry": 0.0, "Vzz_axis": "along c (towards a neighbouring O)", "isotope": "7Li", "quadrupole_coupling_size_MHz": 0.051, "highest_NQR_line_MHz": 0.026}, "Fe": {"Vzz_1e21_V_per_m2": 0.51, "asymmetry": 0.0}, "Rh": {"Vzz_1e21_V_per_m2": 3.79, "asymmetry": 0.3}, "O1": {"Vzz_1e21_V_per_m2": -3.25, "asymmetry": 0.0, "isotope": "17O", "quadrupole_coupling_size_MHz": 2.01, "highest_NQR_line_MHz": 0.604}, "O2": {"Vzz_1e21_V_per_m2": -4.91, "asymmetry": 0.78, "isotope": "17O", "quadrupole_coupling_size_MHz": 3.04, "highest_NQR_line_MHz": 0.832}}}, "ground_state": {"method": "r²SCAN+U", "program": "dft", "energy_above_hull_meV_per_atom": 32, "magnetic_order": "ferromagnetic"}, "notes_on_the_results": {"notes": ["At Fe, Rh, O1 and O2, a coarser mesh of k-points may change the gradient by up to a quarter, or by 0.04 × 10²¹ V/m² where it is small.", "The remaining notes are on the crystal's structure and ground state.", "The electrons with a U may settle in several states, and this is the lowest that a search found in this cell.", "The ground state's Fermi level lies about 0.7 eV below a gap of about 1.3 eV, with 2 holes between them for every 14 atoms.", "The crystal comes out as a metal with its U, which suits insulators: a U favours moments, and an order of charges or orbitals that would open a gap can be missed.", "The ground state leaves out spin–orbit coupling, which is strong on Rh, and can change or remove the moments, and with them the order and any gap."]}, "run_times": {"this_property": ["r²SCAN+U single point with electric field gradients, 2 runs (14 atoms, spin-polarised): 20 s (676 k-points) and 64 s (11×11×11 k-mesh) on 16 vCPUs (Intel Xeon)."]}}